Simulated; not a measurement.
{"material": "amorphous Si₀.₈Ga₀.₂O₁.₉ on GaP", "family": "amorphous insulators on silicon, germanium and other cubic channels", "design": {"channel": "GaP", "host": "Si", "guest": "Ga", "share": 0.2, "nitrogen": 0}, "what": "one cell of amorphous Si₀.₈Ga₀.₂O₁.₉", "formula": "Ga8O76Si32", "method": "Quenched from the melt with the learned potential PET-MAD, which also gave the vibrations, and relaxed with its cell in r²SCAN (our DFT code). The gap with vibrations is from one snapshot, so its difference from the gap at rest is noisy. A gap is at Γ. It passes over one filled level for every 20 anions, and up to as many empty ones that are spread over fewer than ten atoms. The optical permittivity is from r²SCAN in VASP.", "check_against_measurements": {"summary": "This method failed its check, against internal photoemission from one group on 12 channels and photoemission from seven groups on silicon. Between channels, a change in the insulator's conduction edge over the channel's valence edge was 0.68 eV off (root mean square), where 0.5 was allowed and predicting no change gives 0.70. A change of insulator was 0.69 eV off for electrons, against 0.64, and 0.87 for holes, against 0.92. Without silica, both were about twice as far off as predicting no change. Against internal photoemission, the conduction edges of insulators other than silica lay 0.5 eV too low on silicon, on average, and 0.5 eV too high on germanium. Barriers for holes were 0.7 eV too high on average, and Al₂O₃'s and HfO₂'s on silicon 0.9 to 2.3 eV too high. Nine of the alloy channels weren't compared, SiGe among them. The channel's gap, which the barrier for electrons subtracts, is unchecked, as are the density, the permittivity and the bonds.", "properties": {}}, "caveats": ["By our own rule, a cell is partly crystallised if its cations' strongest Bragg peak is over half a perfect crystal's. Glassy ones have 0.15 to 0.4 of it, and some lie between.", "The hybrid's gaps of these glasses can miss those of real films by about 2 eV either way. Silica's is 9.9 eV against a measured 8.9 (Afanas'ev and Stesmans, 2000)."], "quench_ps": 13.8, "partly_crystallised": false, "density_g_cm3": 2.592, "optical_permittivity_zz": 2.27, "gap_ev": {"r2scan": 5.325, "hse06": 6.563, "dielectric_dependent_pbe0": 9.406, "dielectric_dependent_pbe0_with_vibrations": 8.035}, "cations": {"Ga": {"anions_around": 4.25, "median_bond_angstrom": 1.82}, "Si": {"anions_around": 4.0, "median_bond_angstrom": 1.623}}, "largest_force_left_ev_angstrom": 0.031, "structure_from_learned_potential": {"lattice_angstrom": [[12.035, 0.0, 0.0], [0.0, 12.035, 0.0], [0.0, 0.0, 12.035]], "sites_fractional": [["Ga", 0.506, 0.3366, 0.2344], ["O", 0.3752, 0.0552, 0.1735], ["O", 0.8613, 0.5855, 0.4707], ["O", 0.763, 0.4554, 0.679], ["O", 0.6914, 0.6468, 0.5864], ["O", 0.5333, 0.8805, 0.9032], ["Si", 0.7901, 0.6952, 0.5111], ["Ga", 0.2236, 0.5854, 0.928], ["O", 0.256, 0.6709, 0.4391], ["Si", 0.7455, 0.0944, 0.4947], ["O", 0.2019, 0.7928, 0.763], ["O", 0.4395, 0.2605, 0.543], ["Si", 0.2279, 0.4428, 0.7274], ["Si", 0.3184, 0.1785, 0.2072], ["O", 0.4269, 0.0704, 0.9333], ["O", 0.7139, 0.5313, 0.9408], ["O", 0.801, 0.37, 0.0554], ["Si", 0.0115, 0.9025, 0.0376], ["O", 0.8281, 0.0592, 0.5958], ["O", 0.5885, 0.6558, 0.2423], ["Si", 0.1238, 0.7702, 0.2114], ["Ga", 0.8915, 0.4711, 0.7491], ["O", 0.9914, 0.0654, 0.2671], ["O", 0.08, 0.7532, 0.3346], ["Ga", 0.3665, 0.9916, 0.0417], ["Si", 0.2792, 0.6887, 0.7163], ["O", 0.9411, 0.0131, 0.0515], ["O", 0.7356, 0.7686, 0.4125], ["O", 0.9785, 0.5519, 0.6587], ["O", 0.2171, 0.4512, 0.8607], ["O", 0.2229, 0.9817, 0.3651], ["O", 0.7485, 0.2267, 0.7629], ["O", 0.8763, 0.187, 0.9348], ["O", 0.3205, 0.2027, 0.3444], ["Si", 0.412, 0.2728, 0.6791], ["Si", 0.6577, 0.5296, 0.6466], ["O", 0.0871, 0.8912, 0.1555], ["O", 0.0731, 0.566, 0.4577], ["O", 0.9416, 0.3095, 0.7329], ["Si", 0.4256, 0.1865, 0.4255], ["Si", 0.997, 0.661, 0.0331], ["O", 0.9145, 0.4546, 0.8914], ["Si", 0.8979, 0.0123, 0.3421], ["O", 0.3324, 0.1677, 0.7024], ["O", 0.4707, 0.6492, 0.4324], ["O", 0.9704, 0.3845, 0.5248], ["Si", 0.3212, 0.9693, 0.4546], ["Ga", 0.1348, 0.0444, 0.2622], ["O", 0.0146, 0.9502, 0.635], ["O", 0.1899, 0.1553, 0.1772], ["Ga", 0.4259, 0.7489, 0.9347], ["Si", 0.7002, 0.8888, 0.3615], ["Si", 0.313, 0.0347, 0.6978], ["Si", 0.4993, 0.9996, 0.8442], ["O", 0.944, 0.1003, 0.7664], ["Si", 0.6411, 0.6246, 0.8762], ["O", 0.5923, 0.8689, 0.2833], ["O", 0.5322, 0.2461, 0.3657], ["Si", 0.2036, 0.8905, 0.8566], ["Si", 0.8288, 0.4828, 0.9893], ["Si", 0.9549, 0.0697, 0.6376], ["O", 0.0784, 0.6669, 0.1418], ["Si", 0.3711, 0.7224, 0.4843], ["O", 0.2216, 0.0065, 0.7926], ["O", 0.7586, 0.1507, 0.0966], ["O", 0.3133, 0.6519, 0.0358], ["O", 0.5208, 0.4583, 0.325], ["O", 0.5284, 0.2713, 0.7462], ["O", 0.4536, 0.7863, 0.1274], ["O", 0.9573, 0.9306, 0.4339], ["O", 0.5838, 0.4516, 0.5632], ["O", 0.8744, 0.7808, 0.575], ["O", 0.3857, 0.2826, 0.1592], ["O", 0.0821, 0.6363, 0.9326], ["O", 0.3803, 0.8496, 0.4444], ["O", 0.6007, 0.0783, 0.809], ["Si", 0.0246, 0.3054, 0.6204], ["O", 0.536, 0.6521, 0.9546], ["O", 0.6733, 0.8035, 0.0918], ["Si", 0.627, 0.2107, 0.8191], ["Si", 0.9671, 0.5223, 0.5283], ["O", 0.3483, 0.3882, 0.6964], ["O", 0.6752, 0.2008, 0.5307], ["O", 0.4266, 0.9704, 0.7334], ["O", 0.8318, 0.1182, 0.3942], ["O", 0.9438, 0.7874, 0.024], ["O", 0.3092, 0.8706, 0.951], ["O", 0.6367, 0.2571, 0.9444], ["O", 0.6756, 0.9827, 0.4572], ["O", 0.0254, 0.1752, 0.5829], ["O", 0.8033, 0.934, 0.2849], ["O", 0.8968, 0.5768, 0.0605], ["O", 0.3396, 0.6592, 0.8338], ["O", 0.097, 0.908, 0.9339], ["Si", 0.9811, 0.8568, 0.5441], ["Si", 0.7061, 0.2731, 0.0626], ["O", 0.257, 0.7778, 0.2096], ["O", 0.3825, 0.6004, 0.238], ["O", 0.4267, 0.0561, 0.4503], ["O", 0.6264, 0.3137, 0.1575], ["Si", 0.8747, 0.2082, 0.8037], ["O", 0.7157, 0.7358, 0.8571], ["Si", 0.5839, 0.7777, 0.1834], ["Si", 0.4954, 0.5877, 0.3135], ["Si", 0.1244, 0.6882, 0.4439], ["Ga", 0.5947, 0.321, 0.496], ["O", 0.3643, 0.7244, 0.6197], ["O", 0.1399, 0.3599, 0.6641], ["O", 0.7588, 0.9853, 0.9448], ["O", 0.5954, 0.5704, 0.7595], ["Ga", 0.6905, 0.8512, 0.95], ["O", 0.2201, 0.5722, 0.6803], ["O", 0.0879, 0.7741, 0.5406], ["Si", 0.3496, 0.6986, 0.1557], ["Si", 0.8306, 0.0788, 0.0074], ["O", 0.2708, 0.9906, 0.579]]}, "structure_after_r2scan": {"lattice_angstrom": [[12.28, -0.028, -0.453], [-0.028, 11.412, 0.024], [-0.453, 0.024, 12.235]], "sites_fractional": [["Ga", 0.5119, 0.3206, 0.2316], ["O", 0.3685, 0.0569, 0.171], ["O", 0.8359, 0.5756, 0.4719], ["O", 0.7562, 0.4662, 0.6882], ["O", 0.6905, 0.6658, 0.5925], ["O", 0.5314, 0.8805, 0.9199], ["Si", 0.7824, 0.6993, 0.5112], ["Ga", 0.2285, 0.5724, 0.9237], ["O", 0.2461, 0.6403, 0.4491], ["Si", 0.7555, 0.1208, 0.4855], ["O", 0.2015, 0.8003, 0.7612], ["O", 0.4464, 0.2706, 0.5323], ["Si", 0.2303, 0.4374, 0.7224], ["Si", 0.3117, 0.1838, 0.205], ["O", 0.4343, 0.0831, 0.9351], ["O", 0.7127, 0.5211, 0.9334], ["O", 0.8013, 0.3735, 0.0691], ["Si", 0.028, 0.9085, 0.029], ["O", 0.8248, 0.0658, 0.5925], ["O", 0.5875, 0.6563, 0.2665], ["Si", 0.1382, 0.7654, 0.2099], ["Ga", 0.89, 0.4749, 0.7503], ["O", 0.9886, 0.0689, 0.265], ["O", 0.0929, 0.7514, 0.3276], ["Ga", 0.3703, 0.0041, 0.037], ["Si", 0.2759, 0.6917, 0.7188], ["O", 0.9564, 0.0203, 0.0483], ["O", 0.7271, 0.7825, 0.4161], ["O", 0.9708, 0.5528, 0.6565], ["O", 0.2319, 0.4344, 0.8541], ["O", 0.2136, 0.9856, 0.3634], ["O", 0.7454, 0.2278, 0.7643], ["O", 0.8758, 0.1939, 0.9369], ["O", 0.3187, 0.2071, 0.3394], ["Si", 0.4204, 0.2824, 0.6648], ["Si", 0.6526, 0.5428, 0.6493], ["O", 0.1036, 0.8943, 0.151], ["O", 0.045, 0.5672, 0.4533], ["O", 0.9393, 0.3084, 0.7313], ["Si", 0.4239, 0.1838, 0.4229], ["Si", 0.0098, 0.6539, 0.0242], ["O", 0.9022, 0.4339, 0.8905], ["Si", 0.9029, 0.0234, 0.3454], ["O", 0.3449, 0.1698, 0.6854], ["O", 0.459, 0.6365, 0.4403], ["O", 0.9577, 0.3764, 0.5261], ["Si", 0.3076, 0.9645, 0.4582], ["Ga", 0.128, 0.0467, 0.252], ["O", 0.0098, 0.9398, 0.648], ["O", 0.1845, 0.161, 0.1699], ["Ga", 0.4292, 0.7434, 0.9432], ["Si", 0.6987, 0.9076, 0.3575], ["Si", 0.3116, 0.0342, 0.6954], ["Si", 0.4969, 0.0009, 0.8513], ["O", 0.9333, 0.0917, 0.775], ["Si", 0.6353, 0.6213, 0.8762], ["O", 0.5917, 0.885, 0.2741], ["O", 0.5293, 0.2255, 0.3598], ["Si", 0.2073, 0.9015, 0.8547], ["Si", 0.8288, 0.4768, 0.986], ["Si", 0.9476, 0.0629, 0.6488], ["O", 0.0906, 0.6595, 0.136], ["Si", 0.3591, 0.7055, 0.4912], ["O", 0.2243, 0.0227, 0.7891], ["O", 0.7707, 0.1484, 0.1002], ["O", 0.3167, 0.638, 0.0362], ["O", 0.5386, 0.4436, 0.3399], ["O", 0.5329, 0.2825, 0.742], ["O", 0.4567, 0.7738, 0.1271], ["O", 0.9639, 0.9384, 0.4388], ["O", 0.5768, 0.466, 0.5633], ["O", 0.8844, 0.7738, 0.567], ["O", 0.3803, 0.2918, 0.1593], ["O", 0.0878, 0.6184, 0.9296], ["O", 0.3593, 0.8367, 0.4443], ["O", 0.5963, 0.0765, 0.8105], ["Si", 0.0184, 0.3012, 0.625], ["O", 0.536, 0.6381, 0.9538], ["O", 0.6721, 0.7884, 0.1035], ["Si", 0.6292, 0.2151, 0.818], ["Si", 0.9497, 0.5202, 0.5277], ["O", 0.3472, 0.3966, 0.6798], ["O", 0.6975, 0.2409, 0.5122], ["O", 0.4177, 0.9606, 0.7451], ["O", 0.847, 0.137, 0.3974], ["O", 0.9627, 0.7878, 0.0084], ["O", 0.3124, 0.876, 0.9511], ["O", 0.6432, 0.2587, 0.9437], ["O", 0.6748, 0.0129, 0.4411], ["O", 0.0237, 0.1641, 0.5966], ["O", 0.8027, 0.9448, 0.2893], ["O", 0.9051, 0.5764, 0.0484], ["O", 0.3374, 0.6587, 0.8375], ["O", 0.1084, 0.9226, 0.931], ["Si", 0.9877, 0.8547, 0.5442], ["Si", 0.7082, 0.2719, 0.0665], ["O", 0.2692, 0.7647, 0.213], ["O", 0.3928, 0.5785, 0.2378], ["O", 0.4147, 0.051, 0.4615], ["O", 0.6248, 0.3039, 0.1544], ["Si", 0.8717, 0.2102, 0.8067], ["O", 0.7092, 0.7383, 0.8677], ["Si", 0.5844, 0.7748, 0.1904], ["Si", 0.4981, 0.58, 0.3279], ["Si", 0.1202, 0.6805, 0.4417], ["Ga", 0.5918, 0.345, 0.4738], ["O", 0.3585, 0.7174, 0.6245], ["O", 0.1369, 0.3533, 0.6634], ["O", 0.7648, 0.981, 0.9534], ["O", 0.5874, 0.5799, 0.7545], ["Ga", 0.6882, 0.8483, 0.9673], ["O", 0.2079, 0.5741, 0.6837], ["O", 0.096, 0.7757, 0.5345], ["Si", 0.3551, 0.6834, 0.1563], ["Si", 0.8395, 0.0815, 0.0108], ["O", 0.2633, 0.981, 0.5801]]}, "run_times": ["r²SCAN and HSE06 on the channel's crystal in our DFT code (8 atoms): 15 s on 16 vCPUs (AMD EPYC).", "melt, quench and vibrations of the glass with PET-MAD, 6 runs (116 atoms): 928 to 2,333 s each on 4 vCPUs (AMD EPYC, Intel Xeon).", "r²SCAN relaxation of the glass in our DFT code, 6 runs (116 atoms): 116 to 770 s each on 16 vCPUs (AMD EPYC, Intel Xeon).", "levels of the glass in our DFT code, once with HSE06 and twice with dielectric-dependent PBE0, 6 runs (116 atoms): 387 to 1,150 s each on 16 vCPUs (AMD EPYC, Intel Xeon).", "melt and quench of the insulator on the channel with PET-MAD, 10 runs (245 atoms): 624 to 1,297 s each on 16 vCPUs (AMD EPYC, Intel Xeon).", "r²SCAN relaxation of the stack in our DFT code, 10 runs (245 atoms): 139 to 278 s each on 16 vCPUs (AMD EPYC)."]}